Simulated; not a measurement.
{"formula": "InPS4", "space_group": "I-4", "property": "point defect", "of": {"defect": "interstitial In"}, "method": {"name": "r²SCAN supercell at one k-point, searched from several starting structures in PBEsol, corrected for its size, and set against HSE06's band edges", "program": "VASP 6.6.1, with our DFT code for the band edges and the permittivity, and pydefect 0.10.1 for the correction", "known_error": "This sort of defect wasn't checked systematically, but donors' levels deeper than 0.1 eV were 0.4 eV from measured ones on average, and anion vacancies' 0.6 eV; formation energies were 0.5 eV off for Schottky and Frenkel pairs, nearly all in halides, and a like calculation of neutral oxygen vacancies was 0.8 eV off."}, "notes": ["Charges from +3 to −1 were calculated, in a supercell of 48 atoms whose images lie 11.5 Å apart. There, at one mean-value k-point, away from Γ, VASP relaxed eleven defect structures with PBEsol, and then, with r²SCAN, the best at each charge that the defect held. A relaxation stops, often at its first step in the second functional, once it is predicted to gain under 4 meV more in the first or 8 meV in the second, and that gain is counted. One that runs out of steps may have up to 50 meV left. The size correction (after Kumagai and Oba) uses a static permittivity of 7.6 to 10.1 by axis.", "Each charge's spin was chosen at a k-point that splits degenerate levels, and in PBEsol unless another came close there, so a higher one may be the true one. Only its likeliest places were calculated, so a lower one may have been missed. Only the nearest neighbours are listed, so longer bonds may be left out.", "The remaining notes are on the crystal's structure and ground state.", "The gap in r²SCAN is typically 20 to 30% too narrow, by our tests."], "caution": "Some of these results are doubtful; see the notes after them.", "structure": {"cell": {"a": 5.757, "c": 9.043}, "sites": [["In", "2a", 0, 0, 0], ["P", "2c", 0, 0.5, 0.25], ["S", "8g", 0.1953, 0.2688, 0.3693]], "relaxed_in": "r²SCAN", "starting_structure": "a measured one from the Crystallography Open Database"}, "values": {"stable_charges": null, "transition_levels": null, "formation_energy_with_fermi_level_at_valence_band_top_eV": null, "formation_energy_with_fermi_level_in_mid_gap_eV": null}, "ground_state": {"method": "r²SCAN", "program": "our DFT code", "energy_above_hull_meV_per_atom": 0, "magnetic_order": "none"}, "notes_on_the_results": {"notes": ["The band edges are HSE06's, by our DFT code, 3.5 eV apart. Aligned by the mean electrostatic potential, HSE06's valence-band top lies 0.42 eV below r²SCAN's, and its conduction-band bottom 0.18 eV above r²SCAN's, whose gap is 2.89 eV with the supercell's settings. Unless it is said below, a deep level stays put while those edges move, so its depth changes by that edge's shift.", "The defect's levels aren't settled, since at a charge of −1 the whole cell rearranged. Started from the same rearrangement, the perfect supercell gains nothing that matters in PBEsol, so the rearrangement is the defect's own, and reaches too far for this cell.", "The study goes on without counting those runs of the defect, so none of the numbers below is settled. That leaves no calculated state at a charge of −1, though one there may be stable. It may lie far lower, so any formation energy below may be far too high, and any charge beyond those that were calculated is a guess. As the Fermi level rises through the gap, the defect's charge goes from +3 to +1, then 0. (+3/+1) lies 1.13 eV above the valence-band top and 2.37 eV below the conduction-band bottom. It takes more than one electron at once, but there the charge +2 lies 0.03 eV higher, so near that a negative U isn't shown. (+1/0) lies 2.63 eV above the valence-band top and 0.87 eV below the conduction-band bottom.", "At a charge of +3, it has 4 S at 2.49 Å. At a charge of +1, it has 6 S at 2.94 to 3.55 Å. At a charge of 0, with one unpaired electron and 40% of the atoms' spin on one In, it has 6 S at 2.83 to 3.36 Å, and one S atom has moved 1.0 Å away from it.", "Formation energy, not settled: 2.63 eV with the Fermi level in mid-gap (−1.38 eV at the valence-band top and 3.51 eV at the conduction-band bottom), under the conditions of growth that favour the defect most, with a chemical potential, counted from the element at 0 K, of −1.79 eV for In, in equilibrium with solid In₂S₃ from the Materials Project and solid In₄(P₂S₆)₃ from the Materials Project. Under the conditions that favour it least, it costs 0.26 eV more. Where the energy is below zero, the defect would form until it had moved the Fermi level.", "At a charge of +3 the defect can capture an electron from the conduction-band bottom, which frees 2.33 eV. Its luminescence isn't settled, since its levels aren't, so these numbers are only for information. The atoms then rearrange, by 37.1 amu^½ Å in mass-weighted distance, and give 0.87 eV to phonons, so the emission peaks at 1.46 eV. Of that relaxation, 0.28 eV is the correction for the cell's size, mostly for the ions' polarisation beyond it. The motion and its forces are only those within the cell. An atom moves by 1.5 Å or more, so that distance is too long if a like site lies nearer. By the forces that set off that motion, the phonons' mean energy is 25 meV, and so the Huang–Rhys factor is 35. That makes the band 0.35 eV wide at half its height in the cold, and 0.52 eV at 300 K. The two states' parabolas cross 0.61 eV up, which is the classical barrier to capture without light. Any error in HSE06's gap passes into these energies. This capture is at the level (+3/+2), 1.17 eV above the valence-band top and 2.33 eV below the conduction-band bottom. That isn't among the levels above, since the state at a charge of +2 misses being stable by 0.03 eV where it comes nearest. In that state, with one unpaired electron and 40% of the atoms' spin on one In, it has 5 S at 2.74 to 3.34 Å.", "At a charge of −1 at least one starting structure didn't settle, or rearranged the whole cell, and is left out.", "These further numbers aren't settled. A state at a charge of −1 isn't counted, since the whole cell rearranged. If it is counted, then by r²SCAN's own states, at +3, +2, +1, 0 and −1, (+1/−1) lies 1.05 eV below the conduction-band bottom.", "The remaining notes are on the crystal's structure and ground state.", "Learned potentials relaxed some other structures of this formula and put them higher, and DFT didn't calculate them, so one may still be lower."]}, "run_times": {"this_property": ["Our DFT code, r²SCAN single point (6 atoms, 4×4×4 k-mesh): 6 s on 4 vCPUs (AMD EPYC).", "Our DFT code, HSE06 single point with band energies (6 atoms, 4×4×4 k-mesh, bands at 1 k-point): 15 s on 16 vCPUs (AMD EPYC).", "Our DFT code, r²SCAN single point with band energies (6 atoms, 5×5×5 k-mesh, bands at 4 k-points): 7 s on 4 vCPUs (AMD EPYC).", "Our DFT code, r²SCAN DFPT Γ-point phonons, permittivity and Born charges with their ground state (6 atoms, 5×5×5 k-mesh, further k-points of its own for the field's response): 17 s on 16 vCPUs (AMD EPYC).", "pydefect, finite-size charge corrections, 16 runs: 2 s each on 4 vCPUs (AMD EPYC), summing to 32 s.", "Its runs, timed or not, include those on the perfect crystal, and any on an element, but not those behind its hull of competing phases."]}}